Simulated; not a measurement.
{"formula": "TeO3", "space_group": "R-3c", "property": "band gap", "method": {"name": "HSE06, without phonons or spin–orbit coupling, but for the values that name the coupling", "program": "dft", "known_error": "In our tests on 150 semiconductors to which it gave 1 to 4 eV, HSE06 missed the measured gap by 0.3 eV on average, and was up to about 1 eV too narrow in ionic ones."}, "notes": ["HSE06's band edges were sought on its k-mesh, at points where the ground state's bands lie at or near their edges, and where its own levels pointed to a narrower gap. So a place that symmetry doesn't fix is usually taken from those bands, and is only rough.", "The change that spin–orbit coupling makes to the gap is from HSE06 made self-consistent with it.", "Coordinates of k are in the reciprocal axes of the conventional cell."], "structure": {"cell": {"a": 4.945, "c": 13.079}, "sites": [["Te", "6b", 0, 0, 0], ["O", "18e", 0.3644, 0, 0.25]], "relaxed_in": "r²SCAN", "starting_structure": "a measured one from the Crystallography Open Database"}, "values": {"band_gap_eV": 2.93, "gap_type": "indirect, but nearly direct", "valence_top_at": "near k = (0.11, 0, 0.22)", "conduction_bottom_at": "Γ", "least_direct_gap_eV": 2.95, "least_direct_gap_at": "Γ", "band_gap_with_spin_orbit_eV": 2.94, "least_direct_gap_with_spin_orbit_eV": 2.95}, "measured": ["The measured optical gap is 3.1 eV, at an unstated temperature, by diffuse reflectance, taken here to be of the form with space group R-3c (assessed by Wang et al., arXiv:2610.18076, 2026).", "A measured optical gap includes the effect of vibrations, which usually narrow it, by as much as 1 eV in the widest gaps. The exciton's binding lowers it too, and only some calculations include that. It can lie above a calculated one where the gap is indirect or forbidden, or where it is read from a Tauc plot, which depends on the kind of transition that is assumed.", "Measured: band gap 3.25 eV (VF3-type rhombohedral (phase I, beta-TeO3), powder).", "Measured: band gap 3.1 eV (reanalysis of a published diffuse reflectance spectrum)."], "ground_state": {"method": "r²SCAN", "program": "dft", "energy_above_hull_meV_per_atom": 0, "band_gap_eV": 1.96, "band_gap_with_spin_orbit_eV": 1.96, "magnetic_order": "none"}, "notes_on_the_results": {"notes": ["At their nearest, the two edges' k-points lie 0.19 Å⁻¹ apart."]}, "run_times": {"this_property": ["HSE06 single point with band energies, 2 runs (8 atoms): 7 s (50 k-points, bands at 1 k-point) and 10 s (100 k-points, bands at 2 k-points) on 16 vCPUs (AMD EPYC).", "HSE06+SOC single point with band energies (8 atoms, 50 k-points, bands at 1 k-point): 40 s on 16 vCPUs (AMD EPYC).", "Together these used 15 vCPU-minutes."]}}